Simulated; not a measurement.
{"formula": "SrSnO3", "space_group": "P4/mbm", "property": "electric field gradients and quadrupole couplings", "method": {"name": "r²SCAN", "program": "dft", "known_error": "In our tests on 74 crystals, 83 quadrupole couplings of various elements lay typically 10% from the measured ones, and within 25% four times in five, though small ones can be far off."}, "notes": ["The gradients are for atoms at rest. Vzz is the tensor's principal value of largest size. A coupling is the size of eQVzz/h, for the isotope's tabulated quadrupole moment Q (Stone, IAEA, INDC(NDS)-0833, 2021). A site's number counts its element's sites in the structure's order.", "Spin–orbit coupling is left out, which can move the gradients at and beside Sn. In our tests it moved some heavy elements' by next to nothing, and Bi's in Bi₂Se₃ by over half.", "The remaining notes are on the crystal's structure and ground state.", "The gap of an oxide of Zn, Cd, In or tetravalent Sn in r²SCAN is often half the real one."], "values": {"sites": {"Sr": {"Vzz_1e21_V_per_m2": 8.75, "asymmetry": 0.24, "isotope": "87Sr", "quadrupole_coupling_size_MHz": 64.5, "highest_NQR_line_MHz": 10.7}, "Sn": {"Vzz_1e21_V_per_m2": 1.79, "asymmetry": 0.0}, "O1": {"Vzz_1e21_V_per_m2": 9.05, "asymmetry": 0.0, "Vzz_axis": "along c (towards a neighbouring Sn)", "isotope": "17O", "quadrupole_coupling_size_MHz": 5.6, "highest_NQR_line_MHz": 1.68}, "O2": {"Vzz_1e21_V_per_m2": 9.39, "asymmetry": 0.03, "Vzz_axis": "at right angles to c (towards a neighbouring Sn)", "isotope": "17O", "quadrupole_coupling_size_MHz": 5.81, "highest_NQR_line_MHz": 1.74}}}, "measured": ["Measured on SrSnO3 (Pnma): field gradient asymmetry 0.73 (for Sr, by nuclear magnetic resonance).", "Measured on SrSnO3 (Pnma): quadrupole coupling 31.6 MHz (for Sr, for ⁸⁷Sr, by nuclear magnetic resonance)."], "structure": {"cell": {"a": 5.68, "c": 4.116}, "sites": [["Sr", "2c", 0, 0.5, 0.5], ["Sn", "2a", 0, 0, 0], ["O", "2b", 0, 0, 0.5], ["O", "4g", 0.2006, 0.7006, 0]], "relaxed_in": "r²SCAN", "starting_structure": "a calculated one from the Alexandria database"}, "ground_state": {"method": "r²SCAN", "program": "dft", "energy_above_hull_meV_per_atom": 13, "magnetic_order": "none"}, "notes_on_the_results": {"notes": ["By Löwdin's projections, O1's p orbital along the axis of Vzz holds 1.54 electrons, and the two across it 1.78 each on average; O2's p orbital along the axis of Vzz holds 1.53 electrons, and the two across it 1.78 each on average. These counts move charge from anions to cations, so they compare only between sites with like neighbours, and to about 0.03 electron. In our tests such counts followed large changes of a gradient, but not always those of about 10%.", "The remaining notes are on the crystal's structure and ground state.", "The crystal lies 13 meV per atom above another structure of this formula, a measured one (COD 9014162) in space group Pnma."]}, "run_times": {"this_property": ["r²SCAN single point with electric field gradients (10 atoms, 300 k-points): 6 s on 4 vCPUs (AMD EPYC).", "r²SCAN single point (10 atoms, 300 k-points): 7 s on 4 vCPUs (AMD EPYC).", "Together these used 52 vCPU-seconds."]}}